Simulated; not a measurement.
{"formula": "Y2Ir4AlSn3", "space_group": "P-4m2", "property": "relaxed structure and formation energy", "method": {"name": "r²SCAN", "program": "our DFT code", "known_error": "On alloys and other crystals with few anions or none in our tests, it missed measured formation enthalpies by 0.05 eV per atom and volumes by 1.5% on average. Its competing phases and elements may have used any of our builds. Put on one zero, their energies agreed within 0.13 meV per atom in nine of ten, but about one magnetic run in fifty ended in another state."}, "notes": ["A learned potential took the relaxation's first steps, and DFT finished it. No distortion of lower symmetry was looked for, except any that an order of spins or orbitals brings, so the crystal may be unstable against one.", "The values with spin–orbit coupling rest on a further run, with no atom moved. All the others leave it out. In our tests on six compounds, our DFT code and VASP differed by 0.01 eV per atom on average in the coupling's effect on the formation energy.", "The hull is built from a list of measured and predicted phases of these elements, in the same method. Most of those were relaxed by a learned potential and then loosely by DFT, which in a few left the potential's cell as it was.", "In our tests the cohesive energies of 22 transition metals missed by 0.4 eV per atom on average, and a compound carries its elements' errors in proportion.", "The states at the Fermi level are averaged over about 0.1 eV.", "A label such as Ir1 counts that element's sites, in the structure's order.", "The formation energy is relative to hcp Y (ferromagnetic in r²SCAN, unlike the real metal; the moments lower that metal by about 40 meV per Y atom), fcc Ir, fcc Al and grey Sn.", "Our list of phases has no other structure of this formula, so none was compared.", "r²SCAN puts grey tin, the reference for Sn, about 0.1 eV per atom too far below white tin, the metal (against the real difference in Mehl et al., arXiv:2010.07168). So a metal's formation energy can be about 0.1 eV too high for each Sn atom, as our fit to measured intermetallics also finds, with a wide scatter. That changes its energy above the hull only where elemental Sn is a competing phase."], "values": {"formation_energy_eV_per_atom": -0.654, "energy_above_hull_meV_per_atom": 161, "cohesive_energy_eV_per_atom": 5.67, "band_gap_eV": 0.0, "states_at_fermi_level_per_eV_per_atom": 0.62, "unenhanced_sommerfeld_coefficient_mJ_per_K2_per_mol_of_atoms": 1.46, "density_g_per_cm3": 10.91, "volume_Å3_per_atom": 20.23, "magnetic_order": "none", "formation_energy_with_spin_orbit_eV_per_atom": -0.64, "band_gap_with_spin_orbit_eV": 0.0, "states_at_fermi_level_with_spin_orbit_per_eV_per_atom": 0.57, "dimensions_of_bonding": 3, "is_polar": false, "nearest_neighbours_Å": {"Ir–Sn": 2.57, "Ir–Al": 2.59, "Y–Sn": 3.29}, "neighbours": {"Y": "6 Sn (4 at 3.29 and 2 at 3.49 Å), 8 Ir (4 at 3.29 and 4 at 3.49 Å) and 2 Al at 3.49 Å", "Ir1 and Ir2": "4 Sn at 2.60 Å, 4 Ir at 3.03 Å and 4 Y at 3.49 Å", "Ir3": "3 Sn (1 at 2.57 and 2 at 2.59 Å), 2 Al at 2.59 Å and 4 Y at 3.29 Å", "Al": "4 Ir at 2.59 Å, 4 Sn at 3.03 Å and 4 Y at 3.49 Å [distorted cuboctahedron]", "Sn1": "4 Ir at 2.59 Å, 4 Al at 3.03 Å and 4 Y at 3.49 Å [distorted cuboctahedron]", "Sn2": "5 Ir (1 at 2.57 and 4 at 2.60 Å) and 4 Y at 3.29 Å"}, "lowest_mixture_of_other_formulas": [{"formula": "Y2Ir3Sn5", "space_group": "Cmc2_1", "share_of_atoms": 0.5, "formation_energy_eV_per_atom": -0.681, "structure_is_by_analogy": true}, {"formula": "IrAl", "space_group": "Pm-3m", "share_of_atoms": 0.2, "formation_energy_eV_per_atom": -1.037, "structure_is_from": "the Materials Project"}, {"formula": "YIr2", "space_group": "Fd-3m", "share_of_atoms": 0.15, "formation_energy_eV_per_atom": -0.872, "structure_is_from": "the Materials Project"}, {"formula": "YIrSn", "space_group": "P-62m", "share_of_atoms": 0.15, "formation_energy_eV_per_atom": -0.91, "structure_is_by_analogy": true}], "energy_above_that_mixture_meV_per_atom": 161}, "structure": {"cell": {"a": 4.286, "c": 11.014}, "sites": [["Y", "2g", 0, 0.5, 0.2503], ["Ir", "1a", 0, 0, 0], ["Ir", "1b", 0.5, 0.5, 0], ["Ir", "2g", 0, 0.5, 0.6326], ["Al", "1c", 0.5, 0.5, 0.5], ["Sn", "1d", 0, 0, 0.5], ["Sn", "2g", 0, 0.5, 0.8656]], "relaxed_in": "r²SCAN", "before_relaxation": {"source": "a guess, made by putting other elements into a known structure and scaling its cell", "space_group": "P-4m2", "cell": {"a": 4.373, "c": 10.62}, "sites": [["Y", "2g", 0, 0.5, 0.2526], ["Ir", "1a", 0, 0, 0], ["Ir", "1b", 0.5, 0.5, 0], ["Ir", "2g", 0, 0.5, 0.6343], ["Al", "1c", 0.5, 0.5, 0.5], ["Sn", "1d", 0, 0, 0.5], ["Sn", "2g", 0, 0.5, 0.8744]]}}, "notes_on_the_results": {"notes": ["No lower state came from starting with parallel or opposed spins."]}, "run_times": {"relaxation_and_ground_state": ["The learned potential PET-MAD, first guess at the structure, which DFT may not use (10 atoms): 9 s on 4 vCPUs (Intel Xeon).", "Our DFT code, r²SCAN single point, 11 runs (10 atoms): from 12 s (192 k-points, light settings) to 43 s (192 k-points, spin-polarised, light settings) on 4 vCPUs (AMD EPYC), summing to 4.5 min.", "Our DFT code, r²SCAN single point, 2 runs (20 atoms, spin-polarised, light settings): 16 s (98 k-points) and 38 s (96 k-points) on 16 vCPUs (AMD EPYC).", "Our DFT code, r²SCAN relaxation, 2 runs (10 atoms): 13 s (196 k-points, 6 steps) and 15 s (432 k-points, 5 steps) on 16 vCPUs (AMD EPYC).", "Our DFT code, r²SCAN single point with band energies (10 atoms, 256 k-points, bands at 121 k-points): 14 s on 16 vCPUs (AMD EPYC).", "Our DFT code, r²SCAN single point with density of states (10 atoms, 147 k-points, 1,176-point k-mesh for the density of states): 12 s on 16 vCPUs (AMD EPYC).", "Our DFT code, r²SCAN+SOC single point with density of states (10 atoms, 147 k-points, 1,176-point k-mesh for the density of states): 45 s on 16 vCPUs (AMD EPYC).", "Together these used 59 vCPU-minutes."]}}